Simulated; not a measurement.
{"formula": "TaPd14Cu", "space_group": "P4/mmm", "property": "Bader charges", "method": {"name": "r²SCAN, with Bader's analysis of the density", "program": "our DFT code", "known_error": "In our tests on over 100 crystals, our DFT code's and VASP's mean charges of an element differed by 0.01 e in the median, and by about 0.3 e at most, in perchlorates, where our DFT code's match a calculation with all the electrons."}, "notes": ["Sites are numbered by element in the order of the structure's list, and are given only where an element's atoms differ by 0.05 e or more.", "A Bader charge is not an oxidation state: in a salt it's usually smaller, and in an alloy it also counts how the atoms share the space.", "Our own script averages the atoms' charges, and gives any maximum of the density on a bond between two like atoms of a non-metal or metalloid to those atoms.", "Electrons between the atoms, as in an electride, count as an atom's unless the density has a maximum there.", "The values leave out spin–orbit coupling."], "structure": {"cell": {"a": 5.55, "c": 7.711}, "sites": [["Ta", "1a", 0, 0, 0], ["Pd", "1b", 0, 0, 0.5], ["Pd", "1d", 0.5, 0.5, 0.5], ["Pd", "2e", 0, 0.5, 0.5], ["Pd", "2f", 0, 0.5, 0], ["Pd", "8r", 0.2487, 0.2487, 0.2424], ["Cu", "1c", 0.5, 0.5, 0]], "relaxed_in": "r²SCAN", "starting_structure": "a calculated one from the Alexandria database"}, "values": {"mean_charges_e": {"Ta": 1.69, "Pd": -0.14, "Cu": 0.32}, "charges_of_unlike_sites_e": {"Pd1": 0.01, "Pd2": -0.08, "Pd3": -0.06, "Pd4": -0.24, "Pd5": -0.17}, "mean_basin_volumes_Å3": {"Ta": 12.4, "Pd": 15.3, "Cu": 11.3}}, "ground_state": {"method": "r²SCAN", "program": "our DFT code", "energy_above_hull_meV_per_atom": 21, "magnetic_order": "none"}, "run_times": {"this_property": ["Our DFT code, r²SCAN single point with Bader charges (16 atoms, 864 k-points): 52 s on 16 vCPUs (Intel Xeon)."]}}